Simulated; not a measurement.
{"formula": "K5Y2Si4O13F", "space_group": "P2_1/m", "property": "point defect", "of": {"defect": "N on O's site", "site": ["O", "2e", 0.431, 0.25, 0.2343]}, "method": {"name": "r²SCAN supercell at one k-point, searched from several starting structures in PBEsol, corrected for its size, and set against HSE06's band edges", "program": "VASP 6.6.1, with our DFT code for the band edges and the permittivity, and pydefect 0.10.1 for the correction", "known_error": "Twenty-four acceptors' levels were 0.26 eV from measured ones on average, and mostly too deep; formation energies were 0.5 eV off for Schottky and Frenkel pairs, nearly all in halides, and a like calculation of neutral oxygen vacancies was 0.8 eV off."}, "notes": ["Charges from +1 to −1 were calculated, in a supercell of 100 atoms whose images lie 9.2 Å apart. There, at one mean-value k-point, away from Γ, VASP relaxed ten defect structures with PBEsol, and then, with r²SCAN, the best at each charge that the defect held. A relaxation stops, often at its first step in the second functional, once it is predicted to gain under 4 meV more in the first or 8 meV in the second, and that gain is counted. One that runs out of steps may have up to 50 meV left. The size correction (after Kumagai and Oba) uses a static permittivity of 8.1 to 11.4 by axis. Of three sites it is on the one that is lowest at a charge of −1, by 0.81 and 0.91 eV in PBEsol. Its other charges were started only there, and on another site its levels may differ. Of the nine sites that O has, only three were calculated.", "Only the nearest neighbours are listed, so longer bonds may be left out.", "The remaining notes are on the crystal's structure and ground state.", "The gap in r²SCAN is typically 20 to 30% too narrow, by our tests."], "caution": "Some of these results are doubtful; see the notes after them.", "structure": {"cell": {"a": 7.145, "b": 5.779, "c": 17.972, "beta": 92.45}, "sites": [["K", "2e", 0.0246, 0.25, 0.2502], ["K", "2e", 0.2932, 0.25, 0.6838], ["K", "2e", 0.2984, 0.25, 0.4949], ["K", "2e", 0.6284, 0.25, 0.8049], ["K", "2e", 0.7687, 0.25, 0.0107], ["Y", "2e", 0.0944, 0.25, 0.8691], ["Y", "2e", 0.8303, 0.25, 0.6099], ["Si", "2e", 0.2129, 0.25, 0.0766], ["Si", "2e", 0.4615, 0.25, 0.3261], ["Si", "2e", 0.5836, 0.25, 0.168], ["Si", "2e", 0.8362, 0.25, 0.4166], ["O", "2e", 0.1806, 0.25, 0.9865], ["O", "2e", 0.431, 0.25, 0.2343], ["O", "2e", 0.446, 0.25, 0.0917], ["O", "2e", 0.6891, 0.25, 0.3413], ["O", "2e", 0.7195, 0.25, 0.4921], ["O", "4f", 0.0441, 0.5161, 0.5929], ["O", "4f", 0.1268, 0.0179, 0.1126], ["O", "4f", 0.2931, 0.5173, 0.8283], ["O", "4f", 0.3739, 0.0146, 0.3558], ["F", "2e", 0.9592, 0.25, 0.742]], "relaxed_in": "r²SCAN", "starting_structure": "a calculated one from the Materials Project"}, "values": {"stable_charges": null, "transition_levels": null, "formation_energy_with_fermi_level_at_valence_band_top_eV": null, "formation_energy_with_fermi_level_in_mid_gap_eV": null}, "ground_state": {"method": "r²SCAN", "program": "our DFT code", "energy_above_hull_meV_per_atom": 0, "magnetic_order": "none"}, "notes_on_the_results": {"notes": ["The band edges are HSE06's, by our DFT code, 6.2 eV apart. Aligned by the mean electrostatic potential, HSE06's valence-band top lies 0.78 eV below r²SCAN's, and its conduction-band bottom 0.21 eV above r²SCAN's, whose gap is 5.18 eV with the supercell's settings. Unless it is said below, a deep level stays put while those edges move, so its depth changes by that edge's shift.", "The defect's levels aren't settled, since at a charge of +1 a run didn't finish or didn't settle.", "The study goes on without counting those runs of the defect, so none of the numbers below is settled. As the Fermi level rises through the gap, the defect's charge goes from +1 to 0, then −1. (+1/0) lies 0.27 eV above the valence-band top and 5.91 eV below the conduction-band bottom. (0/−1) lies 2.28 eV above the valence-band top and 3.90 eV below the conduction-band bottom. A missing state could only deepen the acceptor level.", "At a charge of −1, it has 2 Si at 1.66 Å, where O had 2 Si at 1.65 Å. At a charge of 0, with one unpaired electron and 67% of the atoms' spin on one N, it has 2 Si at 1.72 Å, where O had 2 Si at 1.65 Å. At a charge of +1, it has 2 Si at 1.70 Å, where O had 2 Si at 1.65 Å.", "Formation energy, not settled: 1.43 eV with the Fermi level in mid-gap (1.97 eV at the valence-band top and −1.66 eV at the conduction-band bottom), under the conditions of growth that favour the defect most, with chemical potentials, counted from the elements at 0 K, of −1.03 eV for N and −3.92 eV for O, in equilibrium with N₂ gas at 1000 K and 1 bar, solid K₂YF₅ from the Materials Project, solid Y₂SiO₅ from the Materials Project, solid K₃YSi₂O₇ (structure by analogy) and solid Si₃N₄ from the Materials Project. Where the energy is below zero, the defect would form until it had moved the Fermi level.", "At a charge of 0 the defect can capture an electron from the conduction-band bottom, which frees 3.90 eV. Its luminescence isn't settled, since its levels aren't, so these numbers are only for information. The atoms then move, by 2.1 amu^½ Å in mass-weighted distance, and give 1.28 eV to phonons, so the emission peaks at 2.62 eV. Of that relaxation, 0.34 eV is the correction for the cell's size, mostly for the ions' polarisation beyond it. The motion and its forces are only those within the cell. By the forces that set off that motion, the phonons' mean energy is 87 meV, and so the Huang–Rhys factor is 15. That makes the band 0.79 eV wide at half its height in the cold, and 0.81 eV at 300 K. The two states' parabolas cross 1.3 eV up, which is the classical barrier to capture without light. Any error in HSE06's gap passes into these energies.", "At a charge of +1 at least one starting structure didn't settle, or rearranged the whole cell, and is left out. (+1/0) lies inside r²SCAN's own valence band, and is in the gap only if it really stays put while that edge moves to HSE06's."]}, "run_times": {"this_property": ["Our DFT code, r²SCAN single point (50 atoms, 12 k-points): 25 s on 4 vCPUs (AMD EPYC).", "Our DFT code, HSE06 single point (50 atoms, 8 k-points): 61 s on 32 vCPUs (AMD EPYC).", "Our DFT code, r²SCAN single point with band energies (50 atoms, 24 k-points, bands at 4 k-points): 12 s on 16 vCPUs (AMD EPYC).", "Our DFT code, r²SCAN DFPT Γ-point phonons, permittivity and Born charges with their ground state (50 atoms, 12 k-points, further k-points of its own for the field's response): 2.6 min on 16 vCPUs (AMD EPYC).", "pydefect, finite-size charge corrections, 11 runs: 2 to 3 s each on 4 vCPUs, summing to 23 s.", "Its runs, timed or not, include those on the perfect crystal, and any on an element, but not those behind its hull of competing phases."]}}